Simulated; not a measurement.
{"formula": "NbV5Sn2", "space_group": "P-4m2", "property": "magnetocrystalline anisotropy and orbital moments", "method": {"name": "r²SCAN with spin–orbit coupling, by second variation with a local stand-in for r²SCAN's exchange–correlation kernel in the spins' response", "program": "dft", "known_error": "On 20 ferromagnetic metals in our tests, given their measured structures and orders, it had the measured easy direction for 15 and the anisotropy constant within a factor of two for 10, but another order can reverse its sign."}, "notes": ["Orbital moments are means over a site's atoms, within atomic spheres, in second variation, and positive where parallel to the atom's spin.", "The finest k-mesh has 2,000 points, with 146 empty bands and a smearing of 0.1 eV.", "The anisotropy is for 0 K, and includes the dipolar energy. We haven't tested the orbital moments against measurements.", "The remaining notes are on the crystal's structure and ground state.", "r²SCAN can give a metal moments that are too large, or that the real one lacks, and can choose the wrong order."], "caution": "Some of these results are doubtful; see the notes after them.", "structure": {"cell": {"a": 5.049, "c": 5.081}, "sites": [["Nb", "1a", 0, 0, 0], ["V", "1d", 0, 0, 0.5], ["V", "4k", 0.2478, 0.5, 0.2374], ["Sn", "2g", 0, 0.5, 0.7344]], "relaxed_in": "r²SCAN", "starting_structure": "a calculated one from the Open Quantum Materials Database"}, "values": {"anisotropy_constant_MJ_per_m3": 0.11, "anisotropy_energy_meV_per_magnetic_atom": 0.018, "easy_axis": "[1 −1 0]", "hard_axis": "c", "direction_is_clear_of_the_k_point_error": true, "orbital_moments_μB": {"spins along [1 −1 0]": {"Nb": -0.005, "V1": -0.024, "V2": -0.023}, "spins along [110]": {"Nb": -0.005, "V1": -0.024, "V2": -0.022}}}, "ground_state": {"method": "r²SCAN", "program": "dft", "energy_above_hull_meV_per_atom": 37, "magnetic_order": "antiferromagnetic", "kind_of_order_is_decided_in_this_method": false}, "notes_on_the_results": {"notes": ["In the calculated order, spins are opposed in all of the V2–V2 pairs at 2.50 Å and in all at 2.55 Å. An element's sites are numbered as they come in the structure. The real crystal's pattern can be another.", "Spin–orbit coupling is added to the collinear state by second variation. In r²SCAN the spin moments within atomic spheres are Nb ±0.14; V1 ±1.09; V2 ±1.42 and ±1.19 μB.", "The easiest direction is [1 −1 0]. Spins along [110] cost 0.0181 meV per magnetic atom more, and along c, the hardest, 0.0304. The barrier between the first two is K = 0.112 MJ/m³, to within about 0.028 from the k-points and their smearing. The order has less symmetry than the crystal, and these directions are for one of its domains.", "In meV per magnetic atom, the energy along [110] less that along [1 −1 0] is made of +0.0214 from spin–orbit coupling in second variation and −0.0032 from the dipolar fields of every atom's moment (without a sample's shape). Half the change in each element's spin–orbit energy is Nb +0.0041, V +0.0284, Sn −0.0113. That splits what two elements cause together equally between them, and would add up to the first part if second order were exact.", "The DFT code's own check of how the spins respond is poor here, so second variation may be far off a self-consistent result.", "The remaining notes are on the crystal's structure and ground state.", "The magnetic order is undecided, since the lowest states are too close to rank with confidence.", "In its magnetic order, a distortion strains the crystal by up to 0.4% and shifts atoms by up to 0.06 Å, which is averaged out in the structure that is given."]}, "run_times": {"this_property": ["r²SCAN single point with force-theorem magnetic anisotropy, 2 runs (16 atoms, 250 k-points, spin-polarised): 5.2 min and 17 min (2,000-point k-mesh for the non-self-consistent bands) on 16 vCPUs (AMD EPYC).", "pymatgen, Ewald sums of magnetic dipoles: 1 s on 4 vCPUs (AMD EPYC).", "Together these used 6.0 vCPU-hours."]}}